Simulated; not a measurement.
{"formula": "BaTe", "space_group": "Pm-3m", "property": "effective masses", "method": {"name": "r²SCAN+rVV10 without spin–orbit coupling or phonons, as the bare bands' conductivity masses, averaged over each edge's carriers at 300 K", "program": "The DFT code and BoltzTraP2 26.3.1", "known_error": "In our tests against HSE06 with spin–orbit coupling, r²SCAN's mean masses were 8% off for the electrons of 12 semiconductors and 13% off for the holes of nine, which were mostly too light."}, "notes": ["The distance to the next band is the least at one k-point, among the states within 0.1 eV of the edge.", "Spin–orbit coupling on its heavy atoms can change the masses markedly.", "The remaining notes are on the crystal's structure and ground state.", "A real form can lie above another if it is made at high pressure or temperature. DFT can also misrank two forms, as r²SCAN puts rutile above anatase, and hcp Co above bcc.", "Without spin–orbit coupling, a narrow gap in r²SCAN+rVV10 of a compound of Sb, Te, Hg or Tl can be too wide as well as too narrow."], "values": {"electron_mass_mₑ": 0.35, "electron_density_of_states_mass_mₑ": 0.74, "effective_density_of_conduction_states_at_300_K_per_cm3": 1.6e+19, "conduction_bottom_at": "Γ", "distance_to_the_next_conduction_band_eV": 0.0, "hole_mass_mₑ": 0.33, "hole_density_of_states_mass_mₑ": 0.9, "effective_density_of_valence_states_at_300_K_per_cm3": 2.1e+19, "valence_top_at": "M", "distance_to_the_next_valence_band_eV": 1.9}, "structure": {"cell": {"a": 4.211}, "sites": [["Ba", "1a", 0, 0, 0], ["Te", "1b", 0.5, 0.5, 0.5]], "relaxed_in": "r²SCAN+rVV10", "starting_structure": "a calculated one from the Materials Project"}, "ground_state": {"method": "r²SCAN+rVV10", "program": "dft", "energy_above_hull_meV_per_atom": 140, "magnetic_order": "none"}, "notes_on_the_results": {"notes": ["Two bands meet at the conduction bottom.", "The remaining notes are on the crystal's structure and ground state.", "The crystal lies 140 meV per atom above another structure of this formula, a measured one (COD 9008602) in space group Fm-3m."]}, "run_times": {"this_property": ["r²SCAN+rVV10 single point with band energies, 6 runs (2 atoms, 128 k-points): from 6 s (bands at 40 k-points) to 8 s (bands at 320 k-points) on 4 vCPUs (AMD EPYC), summing to 43 s.", "BoltzTraP2, band interpolation and Boltzmann transport (2 atoms, 5 bands, 503 irreducible k-points): 26 s on 4 vCPUs (AMD EPYC).", "Together these used 4.6 vCPU-minutes."]}}